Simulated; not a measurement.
{"formula": "CrZn6", "space_group": "Fm-3m", "property": "magnetic ground state among collinear orders", "method": {"name": "r²SCAN", "program": "dft", "known_error": "On metals of V to Ni other than oxides and halides in our tests, it told rightly whether a magnet has a net moment or is an antiferromagnet in 82 of 96, made strong magnets' net moments 14% too large on average, and gave moments to 13 of 22 that have no magnetic order. Its competing phases and elements may have used any of our builds. Put on one zero, their energies agreed within 0.13 meV per atom in nine of ten, but about one magnetic run in fifty ended in another state."}, "notes": ["The moments are spins alone, and a site's is that within a sphere whose radius is about 0.4 of its atom's shortest bond.", "r²SCAN puts the magnetic metals Cr, Fe and Co too low in energy beside many of their compounds, so one that has been made can seem unstable, most of all where that element is among its competing phases.", "Plain r²SCAN's moments in the antiferromagnetic metals that we tested were about right where the measured ones are large, but 1 to 2 μB too high where those are about 2 μB or less. Plain r²SCAN also gives moments, small or large, to many metals that have no magnetic order."], "caution": "Some of these results are doubtful; see the notes after them.", "structure": {"cell": {"a": 7.535}, "sites": [["Cr", "4a", 0, 0, 0], ["Zn", "24d", 0, 0.25, 0.25]], "relaxed_in": "r²SCAN", "starting_structure": "a guess, made by putting other elements into another crystal's structure, and relaxing or resizing it with learned potentials"}, "values": {"magnetic_order": "antiferromagnetic", "kind_of_order_is_decided_in_this_method": true, "net_moment_μB_per_formula_unit": 0.0, "site_moments_μB": {"Cr": [2.84, -2.84], "Zn": [0.03, -0.03, 0.0]}, "list_of_orders": [{"order": "the ground state's order (spins opposed in 2/3 of the Cr–Cr pairs at 5.33 Å)", "energy_meV_per_magnetic_atom": -337}, {"order": "spins opposed in half of the Cr–Cr pairs at 5.33 Å", "energy_meV_per_magnetic_atom": -262}, {"order": "parallel spins", "energy_meV_per_magnetic_atom": 0}, {"order": "no moments", "energy_meV_per_magnetic_atom": 142}]}, "ground_state": {"method": "r²SCAN", "program": "dft", "energy_above_hull_meV_per_atom": 62}, "notes_on_the_results": {"notes": ["By their coarse meshes of k-points, the list's energies can be several meV off.", "Spins are opposed in 2/3 of the Cr–Cr pairs at 5.33 Å and in none at 7.53 Å. The spins form alternating (100) layers, 3.8 Å apart.", "This is the lowest state found from four collinear starts. The list's distances and energies, per Cr, are from rougher runs with fewer k-points, on the structure relaxed from parallel spins. With the two compared states relaxed and with the full k-points, this state lies 340 meV per Cr below parallel spins.", "In its magnetic order, a distortion strains the crystal by up to 0.3%, which is averaged out in the structure that is given."]}}